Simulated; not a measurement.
{"formula": "Nb4Pt", "space_group": "C2/m", "property": "optical response and colour of a metal", "method": {"name": "r²SCAN", "program": "dft", "known_error": "In our tests on 21 metals, its reflectance near 633 nm missed the measured one by 4 percentage points in the median, but by 19 to 28 in copper, TiN and AuAl₂, and in an earlier test by 38 in VN."}, "notes": ["The spectrum is that of independent particles, without local fields or spin–orbit coupling. The free electrons' damping isn't calculated, but taken as 0.1 eV. The transitions between bands are smeared by 0.1 eV, and their lifetimes, which would smooth peaks and dips, are left out.", "A reflectance is a flat surface's at normal incidence, and the colour is that of its mirror reflection in daylight. They and ε are means over polarisations. The film is free-standing and has that mean ε, and the sunlight is AM1.5G. The sphere is far smaller than the wavelength, and a value for a range is a mean over photon energy.", "The lowest plasmon is taken as the first energy at which ε₁ rises through zero with an ε₂ under 2, or under 5 if that zero is sharp. The strongest peak of energy loss can lie far higher. Over 8 eV ε₁ often grazes zero, so the plasmon can be many eV wide, and another zero could have counted. Its energy hasn't been tested against measurement."], "values": {"unscreened_plasma_energy_of_free_electrons_eV": 4.92, "least_unscreened_plasma_energy_over_polarisations_eV": 4.72, "polarisation_of_plasmon_and_onset": "in the direction in which the crystal conducts best", "lowest_plasmon_eV": 12.29, "interband_onset_eV": null, "reflectance_percent": {"450 nm": 59, "550 nm": 64, "633 nm": 67, "650 nm": 67}, "permittivity_at_633_nm": {"ε1": -9.5, "ε2": 32}, "interband_ε2": {"0.5 eV": 108, "0.75 eV": 93, "1 eV": 71, "1.25 eV": 52, "1.5 eV": 43, "2 eV": 31, "3 eV": 20, "5 eV": 13}, "plasmonic_quality_−ε1/ε2_at_633_nm": 0.29, "colour_CIELAB": {"L*": 84, "a*": 0, "b*": 4, "C*": 4}, "sunlight_absorbed_by_an_opaque_piece_percent": 31, "daylight_through_a_10_nm_film_percent": 14, "width_of_hyperbolic_range_eV": 0.0, "absorption_of_a_small_sphere_in_water_um2_per_um3": {"400 to 700 nm": 11, "700 to 1350 nm": 2.9}, "mean_interband_ε2_from_800_to_2500_nm": 72}, "structure": {"cell": {"a": 13.403, "b": 4.663, "c": 2.778, "beta": 96.86}, "sites": [["Nb", "4i", 0.2033, 0, 0.812], ["Nb", "4i", 0.4024, 0, 0.5744], ["Pt", "2a", 0, 0, 0]], "relaxed_in": "r²SCAN", "starting_structure": "a calculated one from the Alexandria database"}, "ground_state": {"method": "r²SCAN", "program": "dft", "energy_above_hull_meV_per_atom": 127, "magnetic_order": "none"}, "notes_on_the_results": {"notes": ["The free electrons' plasma energy is 4.92 eV (5.3 at 7° from c, 4.7 along b and 4.7 nearly perpendicular to the bc plane). The plasmon is given for light polarised in the direction in which the crystal conducts best. With the transitions between bands, the lowest plasmon lies at 12.29 eV, where that polarisation's ε₁ rises through zero and ε₂, with the free electrons' part, is 1.5.", "For light polarised in the direction in which the crystal conducts best, the ε₂ of the transitions between bands is already over 1 at 0.3 eV, the lowest energy that is looked at, so no onset is given. A clear window, in which it stays under 1 just above the plasmon, is looked for only where the plasmon lies under 5 eV.", "The absorption of a small sphere of it in water has no strong, clear peak between 0.5 and 5 eV, but rises to 39 μm² per μm³ by 5 eV. The sphere's plasmon needs ε₁ near −3.5 and a small ε₂."]}, "run_times": {"this_property": ["r²SCAN single point with independent-particle optics (5 atoms, 768 k-points, 89 bands, k·p interpolation between the k-points): 1.9 min on 4 vCPUs (AMD EPYC)."]}}